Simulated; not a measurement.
{"formula": "TaI2Cl3", "space_group": "P-1", "property": "point defect", "of": {"defect": "interstitial Cl"}, "method": {"name": "HSE06 supercell at one k-point, with the atoms held where r²SCAN+rVV10 left them after a search in PBEsol, and corrected for its size", "program": "VASP 6.6.1, with our DFT code for the band gap and the permittivities, and pydefect 0.10.1 for the correction"}, "notes": ["Charges from +1 to −1 were calculated, in a supercell of 48 atoms whose images lie 12.0 Å apart. There, at one mean-value k-point, away from Γ, VASP relaxed nine defect structures with PBEsol, and then, with r²SCAN+rVV10, the best at each charge that the defect held. A relaxation stops, often at its first step in the second functional, once it is predicted to gain under 4 meV more in the first or 8 meV in the second, and that gain is counted. One that runs out of steps may have up to 50 meV left. The size correction (after Kumagai and Oba) uses a static permittivity of 4.9 to 8.1 by axis.", "Each charge's spin was chosen at a k-point that splits degenerate levels, and in PBEsol unless another came close there, so a higher one may be the true one. Only its likeliest places were calculated, so a lower one may have been missed. Only the nearest neighbours are listed, so longer bonds may be left out.", "The remaining notes are on the crystal's structure and ground state.", "With spin–orbit coupling a gap in r²SCAN+rVV10 is usually too narrow, so it needn't be nearer the real one than the gap without."], "caution": "Some of these results are doubtful; see the notes after them.", "values": {"host_band_gap_eV": 2.44, "stable_charges": [1, 0, -1], "transition_levels": [{"charges": "+1/0", "above_valence_band_eV": 1.58, "below_conduction_band_eV": 0.86}, {"charges": "0/-1", "above_valence_band_eV": 1.66, "below_conduction_band_eV": 0.79}]}, "structure": {"cell": {"a": 6.223, "b": 6.971, "c": 10.429, "alpha": 109.41, "beta": 91.84, "gamma": 112.48}, "sites": [["Ta", "2i", 0.1092, 0.2384, 0.2195], ["I", "2i", 0.2911, 0.1741, 0.9622], ["I", "2i", 0.4962, 0.6072, 0.3456], ["Cl", "2i", 0.0983, 0.783, 0.6057], ["Cl", "2i", 0.0779, 0.5803, 0.8567], ["Cl", "2i", 0.2706, 0.0045, 0.2522]], "relaxed_in": "r²SCAN+rVV10", "starting_structure": "a calculated one from the Open Quantum Materials Database"}, "ground_state": {"method": "r²SCAN+rVV10", "program": "our DFT code", "energy_above_hull_meV_per_atom": 15, "magnetic_order": "none"}, "notes_on_the_results": {"notes": ["VASP then ran HSE06 on three of the defect's structures and on the perfect cell, with the atoms held. Those are the states that were stable in r²SCAN or might become so, and the hybrid hasn't tested any other charge. The valence-band top is the perfect cell's highest level, moved by r²SCAN's step from its k-point to the true top, and the gap of 2.4 eV is HSE06's by our DFT code. These values leave out spin–orbit coupling, which narrows the ground state's gap by 0.23 eV.", "As the Fermi level rises through the gap, the defect's charge goes from +1 to 0, then −1. (+1/0) lies 1.58 eV above the valence-band top and 0.86 eV below the conduction-band bottom. (0/−1) lies 1.66 eV above the valence-band top and 0.79 eV below the conduction-band bottom.", "Counting from the valence-band top, the study from r²SCAN+rVV10's energies, in the same gap, has (+1/0) at 1.43 eV; (0/−1) at 1.62 eV.", "At a charge of −1, it has 2 I at 3.03 to 3.06 Å and 4 Cl at 3.08 to 3.12 Å. At a charge of 0, with one unpaired electron and 47% of the atoms' spin on one Cl, it has 2 I at 2.83 to 2.85 Å and 4 Cl at 3.13 Å. At a charge of +1, it has 1 I at 2.32 Å, and one I atom has moved 0.7 Å away from it.", "The charge 0 is stable by only 0.04 eV, which is within this method's error, so it may not be stable at all. HSE06 often makes so wide a gap too narrow, by a few tenths of an eV or, in the widest, by over 2 eV, so levels may lie further from one edge or both than is given, and one just inside the true gap may be missed.", "The remaining notes are on the crystal's structure and ground state.", "The crystal's relaxation moved far from the starting structure.", "In our tests on crystals of molecules, so narrow a gap in r²SCAN+rVV10 was typically 25 to 40% narrower than HSE06's."], "on_the_method": {"known_error": "This sort of defect wasn't checked systematically, but donors' levels deeper than 0.1 eV were 0.3 eV from measured ones on average, and anion vacancies' 0.5 eV."}}, "run_times": {"this_property": ["Our DFT code, r²SCAN single point (12 atoms, 24 k-points): 11 s on 4 vCPUs (Intel Xeon).", "Our DFT code, r²SCAN single point (12 atoms, 120 k-points): 15 s on 16 vCPUs (Intel Xeon).", "Our DFT code, r²SCAN single point with band energies, 2 runs (12 atoms, 24 k-points): 10 s (bands at 38 k-points) and 11 s (bands at 77 k-points) on 16 vCPUs (Intel Xeon).", "Our DFT code, r²SCAN single point with band energies, 2 runs (12 atoms): 17 s (24 k-points, bands at 15 k-points) and 36 s (60 k-points, bands at 4 k-points) on 4 vCPUs (Intel Xeon).", "Our DFT code, HSE06 single point with band energies (12 atoms, 24 k-points, bands at 3 k-points): 4.4 min on 16 vCPUs (Intel Xeon).", "Our DFT code, r²SCAN DFPT Γ-point phonons, permittivity and Born charges with their ground state (12 atoms, 48 k-points, further k-points of its own for the field's response): 78 s on 16 vCPUs (Intel Xeon).", "pydefect, finite-size charge corrections, 11 runs: 2 s each on 4 vCPUs, summing to 22 s.", "Its runs, timed or not, include those on the perfect crystal, and the semilocal search for the defect's structures."]}}